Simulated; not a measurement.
{"formula": "Ag2CuNiF6", "space_group": "P2_1/c", "property": "effective masses", "method": {"name": "r²SCAN+U without spin–orbit coupling or phonons, as the bare bands' conductivity masses, averaged over each edge's carriers at 300 K", "program": "The DFT code and BoltzTraP2 26.3.1"}, "notes": ["A carrier's mass is the harmonic mean over directions.", "The distance to the next band is the least at one k-point, among the states within 0.1 eV of the edge.", "The moments are held in their order, which a real crystal may have lost at 300 K. Another order, even of nearly the same energy, can halve or double a heavy mass.", "Values are capped at 50 mₑ. A heavier mass is only rough, and the interpolation's noise can make it far too light.", "These masses can depend strongly on the U, and with the same U two codes differed by a quarter in one of our tests. Real carriers in such a crystal may hop as small polarons, which are left out.", "Coordinates of k are in the reciprocal axes of the conventional cell.", "The remaining notes are on the crystal's structure and ground state.", "r²SCAN+U can choose the wrong magnetic order, or give one to a crystal that really has none."], "caution": "Some of these results are doubtful; see the notes after them.", "structure": {"cell": {"a": 5.381, "b": 5.389, "c": 10.032, "beta": 122.65}, "sites": [["Ag", "4e", 0.2565, 0.0277, 0.75], ["Cu", "2a", 0, 0, 0], ["Ni", "2d", 0.5, 0, 0.5], ["F", "4e", 0.2112, 0.0123, 0.2686], ["F", "4e", 0.2195, 0.7034, 0.0292], ["F", "4e", 0.3262, 0.1914, 0.0299]], "relaxed_in": "r²SCAN+U (U = 2.4 eV on Ni)", "starting_structure": "a calculated one from the Alexandria database"}, "values": {"electron_mass_mₑ": 11, "electron_masses_by_direction_mₑ": {"along b": 5.6, "along a": 10, "normal to the ab plane": "over 50"}, "electron_density_of_states_mass_mₑ": 14, "effective_density_of_conduction_states_at_300_K_per_cm3": 1.3e+21, "conduction_bottom_at": "zone-boundary point k = (0.5, 0.5, −1)", "distance_to_the_next_conduction_band_of_its_spin_eV": 1.78, "hole_mass_mₑ": 11, "hole_masses_by_direction_mₑ": {"normal to the ab plane": 4.7, "along b": 25, "along a": 39}, "hole_density_of_states_mass_mₑ": 11, "effective_density_of_valence_states_at_300_K_per_cm3": 9.2e+20, "valence_top_at": "zone-boundary point k = (0.5, 0.5, −1)", "distance_to_the_next_valence_band_of_its_spin_eV": 0.08}, "ground_state": {"method": "r²SCAN+U", "program": "dft", "energy_above_hull_meV_per_atom": 7, "magnetic_order": "antiferromagnetic"}, "notes_on_the_results": {"notes": ["Electrons, whose edge lies at the zone-boundary point k = (0.5, 0.5, −1): 5.58 mₑ along b, 10.2 along a and 1600 normal to the ab plane, with a harmonic mean of 10.8. Their density-of-states mass, with all bands and valleys, is 14.1 mₑ. At the edge's own wavevector, the next band of its spin lies 2.53 eV higher. Among the states within 0.1 eV of the edge, that vertical distance falls to about 1.78 eV.", "HSE06 puts the conduction bottom at Γ, so the electrons' masses may differ from these.", "HSE06 puts the valence top at zone-boundary point k = (0.5, 0.5, −0.5), so the holes' masses may differ from these.", "The gap of these bands, 1.46 eV, is well under HSE06's, 3.75, but HSE06 can overstate the gaps of such compounds, so either may be the nearer.", "The remaining notes are on the crystal's structure and ground state.", "In rougher runs, whose k-points may differ, another magnetic order lies only 1.6 meV per Cu or Ni atom above the one that is given, and has a gap in r²SCAN+U that is about 0.3 eV narrower.", "The crystal has moments on Cu, which has no U, and in our tests on such compounds the gap in r²SCAN+U was typically a third of HSE06's."], "on_the_method": {"known_error": "We have no test on magnets or on bands as narrow as its electrons' and holes', whose masses depend strongly on the functional and the U, and whose real carriers often hop as small polarons."}}, "run_times": {"this_property": ["r²SCAN+U single point with band energies, 5 runs (20 atoms, 150 k-points, spin-polarised): from 51 s (bands at 110 k-points) to 86 s (bands at 320 k-points) on 16 vCPUs (AMD EPYC), summing to 6.3 min.", "BoltzTraP2, band interpolation and Boltzmann transport (20 atoms, 26 bands, 582 irreducible k-points): 21 s on 4 vCPUs (AMD EPYC).", "Together these used 1.7 vCPU-hours."]}}